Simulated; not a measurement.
{"series": "Capture at the (0/-1) level of Sb_Si in silicon, alone and with a neighbouring defect", "what_changes": "the neighbour", "about": "These values are gathered from the members' own records, and the series may have further members that aren't given here. A pair of members is compared in the methods that have both. The methods disagree on it if two put it in opposite orders, each by more than any stated margin, and it's otherwise too close to tell if one is within that margin. Signs are counted likewise. A percentage is null where the mean size is within the margin. Agreement between methods doesn't show that they're right.", "quantities": [{"quantity": "the level above the valence band, in eV", "methods_and_checks": ["DFT, in supercells of 120 to 224 sites, with the screened hybrid HSE06, r²SCAN with 1/ε∞ of exact exchange (DD-r²SCAN), the middle-range hybrid HISS and plain r²SCAN. Each has its own band edges and its own curves, along the line between the two charges' minima. A small v is a vacancy. HSE06's levels passed their lab check, missing 55 measured ones, mostly in Si, Ge and GaN, by 0.13 eV on average (10% of the gap), while HISS's and r²SCAN's failed it. HSE06's differences within a host missed by 0.14 eV, nearly their own mean size, its only three in oxides were about 0.4 eV too shallow, and no gate oxide or silicon nitride was checked."], "members": [{"member": "Sb_Si–v_Si", "note": "Its own record has further notes. In Sb_Si–v_Si(-1), Sb has left its site.", "DD-r²SCAN": 0.82, "HISS": 1.22, "r²SCAN": 0.52}, {"member": "C_Si–Sb_Si", "note": "It's outside the gap in r²SCAN.", "DD-r²SCAN": 1.09, "HISS": 1.38, "r²SCAN": 0.84}, {"member": "Sb_Si–C_i", "note": "It's outside the gap in r²SCAN.", "DD-r²SCAN": 1.06, "HISS": 1.37, "r²SCAN": 0.79}, {"member": "Sb_Si–Si_i", "note": "Its own record has further notes. In Sb_Si–Si_i(0), Sb has left its site. In Sb_Si–Si_i(-1), Sb has left its site.", "DD-r²SCAN": 0.81, "HISS": 1.06, "r²SCAN": 0.57}, {"member": "Sb_Si–Zn_Si", "note": "Its own record has further notes.", "DD-r²SCAN": 0.3}, {"member": "Pt_Si–Sb_Si", "note": "Its own record has further notes.", "HISS": 1.12, "r²SCAN": 0.73}, {"member": "Au_Si–Sb_Si", "note": "Its own record has further notes.", "DD-r²SCAN": 0.77, "HISS": 0.96, "r²SCAN": 0.58}]}, {"quantity": "the mean of the two charges' relaxation energies, in eV", "methods_and_checks": ["DFT, in supercells of 120 to 224 sites, with the screened hybrid HSE06, r²SCAN with 1/ε∞ of exact exchange (DD-r²SCAN), the middle-range hybrid HISS and plain r²SCAN. Each has its own band edges and its own curves, along the line between the two charges' minima. A small v is a vacancy. These missed their lab check: 20 in HSE06, mostly in GaN, were too large by 0.17 eV on average (53% of their mean), as an offset and not a factor, though changes within a host were good to 28%."], "members": [{"member": "Sb_Si–v_Si", "note": "Its own record has further notes. In Sb_Si–v_Si(-1), Sb has left its site."}, {"member": "C_Si–Sb_Si", "note": "r²SCAN's rests on an extended curve.", "DD-r²SCAN": 0.17, "HISS": 0.2, "r²SCAN": 0.14}, {"member": "Sb_Si–C_i", "HISS": 0.23, "r²SCAN": 0.14}, {"member": "Sb_Si–Si_i", "note": "Its own record has further notes. In Sb_Si–Si_i(0), Sb has left its site. In Sb_Si–Si_i(-1), Sb has left its site.", "DD-r²SCAN": 0.04, "HISS": 0.05, "r²SCAN": 0.03}, {"member": "Sb_Si–Zn_Si", "note": "Its own record has further notes.", "DD-r²SCAN": 0.09}, {"member": "Pt_Si–Sb_Si", "note": "Its own record has further notes.", "HISS": 0.2, "r²SCAN": 0.14}, {"member": "Au_Si–Sb_Si", "note": "Its own record has further notes. r²SCAN's rests on an extended curve.", "HISS": 0.17, "r²SCAN": 0.13}]}, {"quantity": "the classical barrier to capturing an electron, in eV, where the level is in the gap and the curves give one under 2.5", "methods_and_checks": ["DFT, in supercells of 120 to 224 sites, with the screened hybrid HSE06, r²SCAN with 1/ε∞ of exact exchange (DD-r²SCAN), the middle-range hybrid HISS and plain r²SCAN. Each has its own band edges and its own curves, along the line between the two charges' minima. A small v is a vacancy. These missed their lab check: half of 16 in HSE06 were 0.12 to 2.3 eV where the measured activation energy is under 0.09, so a high one doesn't show that the real capture is slow."], "members": [{"member": "Sb_Si–v_Si", "note": "Its own record has further notes. In Sb_Si–v_Si(-1), Sb has left its site.", "r²SCAN": 0.08}, {"member": "C_Si–Sb_Si", "DD-r²SCAN": 0.02, "HISS": 0.03}, {"member": "Sb_Si–C_i", "DD-r²SCAN": 0.01, "HISS": 0.04}, {"member": "Sb_Si–Si_i", "note": "Its own record has further notes. In Sb_Si–Si_i(0), Sb has left its site. In Sb_Si–Si_i(-1), Sb has left its site."}, {"member": "Sb_Si–Zn_Si", "note": "Its own record has further notes. HSE06's, DD-r²SCAN's and HISS's rest on an extended curve."}, {"member": "Pt_Si–Sb_Si", "note": "Its own record has further notes. DD-r²SCAN's and HISS's rest on an extended curve.", "DD-r²SCAN": 0.02, "HISS": 0.01, "r²SCAN": 0.04}, {"member": "Au_Si–Sb_Si", "note": "Its own record has further notes. HSE06's, DD-r²SCAN's, HISS's and r²SCAN's rest on an extended curve.", "r²SCAN": 0.01}]}, {"quantity": "the classical barrier to capturing a hole, in eV, where the level is in the gap and the curves give one under 2.5", "methods_and_checks": ["DFT, in supercells of 120 to 224 sites, with the screened hybrid HSE06, r²SCAN with 1/ε∞ of exact exchange (DD-r²SCAN), the middle-range hybrid HISS and plain r²SCAN. Each has its own band edges and its own curves, along the line between the two charges' minima. A small v is a vacancy. These missed their lab check: half of 16 in HSE06 were 0.12 to 2.3 eV where the measured activation energy is under 0.09, so a high one doesn't show that the real capture is slow."], "members": [{"member": "Sb_Si–v_Si", "note": "Its own record has further notes. In Sb_Si–v_Si(-1), Sb has left its site. HSE06's is not found, as the level stops moving. In HSE06 the carrier moves to other atoms on the way to the valence band, and the curves follow it."}, {"member": "C_Si–Sb_Si", "note": "HSE06's, DD-r²SCAN's and HISS's rest on an extended curve."}, {"member": "Sb_Si–C_i", "note": "HSE06's is not found, as too few points count."}, {"member": "Sb_Si–Si_i", "note": "Its own record has further notes. In Sb_Si–Si_i(0), Sb has left its site. In Sb_Si–Si_i(-1), Sb has left its site. HSE06's is over 2.5."}, {"member": "Sb_Si–Zn_Si", "note": "Its own record has further notes. HSE06's is 0.1 to 0.4, by where the extension begins. DD-r²SCAN's and HISS's rest on an extended curve. In HSE06 the range of the hole's barrier includes an extension from a point at which two orbitals seem to mix, which tends to be too high."}, {"member": "Pt_Si–Sb_Si", "note": "Its own record has further notes. HSE06's, DD-r²SCAN's and HISS's rest on an extended curve."}, {"member": "Au_Si–Sb_Si", "note": "Its own record has further notes. HSE06's, DD-r²SCAN's, HISS's and r²SCAN's rest on an extended curve."}]}]}